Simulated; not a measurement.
{"formula": "YScO3", "space_group": "P6_3cm", "property": "dielectric response", "method": {"name": "r²SCAN perturbation theory, at 0 K", "program": "dft", "known_error": "In our tests against measurements, in r²SCAN, electronic permittivities under 5, in transition metals' compounds, were typically 10% off (4 crystals), and static ones under 20 were 4% off (85, mostly measured at room temperature)."}, "notes": ["The indices and the reflectance, at normal incidence, hold well below the gap and above the vibrations, and the polarisability is by Clausius and Mossotti's relation. A single permittivity is a mean over directions, and the single index and the reflectance follow from the mean electronic permittivity. The principal indices are listed lowest first, and the birefringence is their spread.", "Tensors have x along a and y in the plane of a and b, and a Born tensor is that of the atom at its site's listed position, with a row for each direction of the field. An element's sites are numbered in the structure's order.", "The listed frequencies are harmonic, at Γ and transverse, with each degenerate set given once. Stability away from Γ wasn't calculated.", "The static permittivity is for a cell that keeps its shape, so it leaves out any part from a piezoelectric strain.", "The remaining notes are on the crystal's structure and ground state.", "The gap in r²SCAN is typically 20 to 30% too narrow, by our tests."], "caution": "The crystal's structure or ground state is in some doubt; see the notes after the results.", "structure": {"cell": {"a": 6.168, "c": 12.178}, "sites": [["Y", "2a", 0, 0, 0], ["Y", "4b", "1/3", "2/3", 0.0382], ["Sc", "6c", 0.3337, 0, 0.2726], ["O", "2a", 0, 0, 0.2979], ["O", "4b", "1/3", "2/3", 0.2532], ["O", "6c", 0.3081, 0, 0.105], ["O", "6c", 0.3588, 0, 0.4392]], "relaxed_in": "r²SCAN", "starting_structure": "a calculated one from the Materials Project"}, "values": {"static_permittivity": 15.1, "electronic_permittivity": 3.97, "ionic_permittivity": 11.1, "refractive_index": 1.99, "principal_refractive_indices": [1.974, 1.974, 2.029], "birefringence": 0.055, "reflectance_below_the_gap": 0.11, "electronic_polarisability_Å3_per_formula_unit": 7.94, "static_permittivity_tensor": [[13.2, 0, 0], [0, 13.2, 0], [0, 0, 19.0]], "electronic_permittivity_tensor": [[3.9, 0, 0], [0, 3.9, 0], [0, 0, 4.12]], "born_charges_e": [{"site": "Y1", "mean": 3.76, "tensor": [[3.88, 0, 0], [0, 3.88, 0], [0, 0, 3.53]]}, {"site": "Y2", "mean": 3.79, "tensor": [[3.94, 0.07, 0], [-0.07, 3.94, 0], [0, 0, 3.48]]}, {"site": "Sc", "mean": 3.65, "tensor": [[3.2, 0, -0.15], [0, 3.27, 0], [-0.06, 0, 4.49]]}, {"site": "O1", "mean": -2.3, "tensor": [[-2.53, 0, 0], [0, -2.53, 0], [0, 0, -1.86]]}, {"site": "O2", "mean": -2.32, "tensor": [[-2.59, -0.01, 0], [0.01, -2.59, 0], [0, 0, -1.77]]}, {"site": "O3", "mean": -2.57, "tensor": [[-2.31, 0, -0.19], [0, -2.34, 0], [-0.12, 0, -3.04]]}, {"site": "O4", "mean": -2.55, "tensor": [[-2.25, 0, -0.17], [0, -2.26, 0], [-0.11, 0, -3.14]]}], "infrared_active_frequencies_cm-1": [137, 141, 199, 214, 226, 255, 270, 294, 306, 338, 347, 377, 393, 405, 409, 442, 443, 470, 488, 509, 526, 620, 637], "permittivity_that_each_adds": [0.69, 0.0, 0.0, 1.64, 0.01, 0.39, 0.0, 1.67, 3.32, 0.21, 0.03, 0.0, 0.14, 1.29, 0.59, 0.01, 0.03, 0.3, 0.48, 0.21, 0.14, 0.0, 0.0], "other_optical_frequencies_cm-1": [91, 92, 118, 124, 142, 187, 193, 198, 227, 229, 265, 270, 287, 296, 300, 309, 310, 350, 350, 366, 379, 390, 393, 399, 439, 451, 467, 496, 503, 506, 506, 509, 619, 655, 706], "highest_polar_longitudinal_frequency_cm-1": 714}, "measured": ["Measured on YScO3 (amorphous): static permittivity 17 (film)."], "ground_state": {"method": "r²SCAN", "program": "dft", "energy_above_hull_meV_per_atom": 24, "magnetic_order": "none"}, "notes_on_the_results": {"notes": ["Of the 11.1 that the ions add to the mean permittivity, 3.32 comes from the vibration at 306 cm⁻¹ (kinetic energy 62% O, 21% Sc and 17% Y), 1.67 from that at 294 cm⁻¹ (48% O, 27% Sc and 25% Y) and 1.64 from that at 214 cm⁻¹ (52% O and 44% Y). The lowest vibration that adds 0.1 or more is at 137 cm⁻¹ (84% Y and 16% O), and adds 0.69. The polar vibrations' mean frequency, weighted by what each adds and taken over inverse squares, is 271 cm⁻¹.", "The lowest optical vibration's kinetic energy is 79% Y and 21% O, and the highest one's 71% O and 29% Sc.", "The remaining notes are on the crystal's structure and ground state.", "Another structure of this formula, one from the Materials Project in space group Pnma, lies 9 meV per atom below the crystal."]}, "run_times": {"this_property": ["r²SCAN DFPT Γ-point phonons, permittivity and Born charges with their ground state (30 atoms, 32 k-points, further k-points of its own for the field's response): 98 s on 16 vCPUs (AMD EPYC)."]}}